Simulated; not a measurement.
{"formula": "Nb6PtGa", "space_group": "I4/mmm", "property": "optical response and colour of a metal", "method": {"name": "r²SCAN", "program": "dft", "known_error": "In our tests on 21 metals, its reflectance near 633 nm missed the measured one by 4 percentage points in the median, but by 19 to 28 in copper, TiN and AuAl₂, and in an earlier test by 38 in VN."}, "notes": ["The spectrum is that of independent particles, without local fields or spin–orbit coupling. The free electrons' damping isn't calculated, but taken as 0.1 eV. The transitions between bands are smeared by 0.1 eV, and their lifetimes, which would smooth peaks and dips, are left out.", "A reflectance is a flat surface's at normal incidence, and the colour is that of its mirror reflection in daylight. They and ε are means over polarisations. The film is free-standing and has that mean ε, and the sunlight is AM1.5G. The sphere is far smaller than the wavelength, and a value for a range is a mean over photon energy.", "The lowest plasmon is taken as the first energy at which ε₁ rises through zero with an ε₂ under 2, or under 5 if that zero is sharp. The strongest peak of energy loss can lie far higher. Over 8 eV ε₁ often grazes zero, so the plasmon can be many eV wide, and another zero could have counted. Its energy hasn't been tested against measurement."], "values": {"unscreened_plasma_energy_of_free_electrons_eV": 3.85, "least_unscreened_plasma_energy_over_polarisations_eV": 3.63, "polarisation_of_plasmon_and_onset": "none, as they are those of the mean ε", "lowest_plasmon_eV": 20.3, "interband_onset_eV": null, "reflectance_percent": {"450 nm": 56, "550 nm": 59, "633 nm": 62, "650 nm": 63}, "permittivity_at_633_nm": {"ε1": -4.6, "ε2": 28}, "interband_ε2": {"0.5 eV": 111, "0.75 eV": 79, "1 eV": 54, "1.25 eV": 40, "1.5 eV": 35, "2 eV": 27, "3 eV": 19, "5 eV": 14}, "plasmonic_quality_−ε1/ε2_at_633_nm": 0.16, "colour_CIELAB": {"L*": 81, "a*": 0, "b*": 3, "C*": 3}, "sunlight_absorbed_by_an_opaque_piece_percent": 36, "daylight_through_a_10_nm_film_percent": 17, "width_of_hyperbolic_range_eV": 0.0, "absorption_of_a_small_sphere_in_water_um2_per_um3": {"400 to 700 nm": 12, "700 to 1350 nm": 3.8}, "mean_interband_ε2_from_800_to_2500_nm": 59}, "structure": {"cell": {"a": 4.785, "c": 12.062}, "sites": [["Nb", "4e", 0, 0, 0.2554], ["Nb", "8g", 0, 0.5, 0.1244], ["Pt", "2a", 0, 0, 0], ["Ga", "2b", 0, 0, 0.5]], "relaxed_in": "r²SCAN", "starting_structure": "a calculated one from the Alexandria database"}, "ground_state": {"method": "r²SCAN", "program": "dft", "energy_above_hull_meV_per_atom": 118, "magnetic_order": "none"}, "notes_on_the_results": {"notes": ["The free electrons' plasma energy is 3.85 eV (4.0 across c and 3.6 along c). The mean ε₁ first rises through zero at 3.58 eV, but with an ε₂ of 16 that is too damped to count as a plasmon. The lowest zero that is sharp, or has little loss, is the plasmon at 20.30 eV.", "The mean ε₂ of the transitions between bands is already over 1 at 0.3 eV, the lowest energy that is looked at, so no onset is given. A clear window, in which it stays under 1 just above the plasmon, is looked for only where the plasmon lies under 5 eV.", "At 633 nm, by axis, ε is −7.1 + 28i across c and 0.30 + 29i along c. Depending on the polarisation, it reflects 64% across c and 60% along c, a contrast of 4 points.", "The absorption of a small sphere of it in water has no strong, clear peak between 0.5 and 5 eV, but rises to 37 μm² per μm³ by 5 eV. The sphere's plasmon needs ε₁ near −3.5 and a small ε₂.", "From 1.77 eV to 2.11 eV, ε₁ is negative for one polarisation and positive for another, and that is the widest of several such stretches. But to count as hyperbolic it has to be larger in size than ε₂ in both, and no such range is 0.05 eV wide. Within that stretch it comes nearest at 1.84 eV, where ε is −5.4 + 33i across c and 1.6 + 29i along c."]}, "run_times": {"this_property": ["r²SCAN single point with independent-particle optics (8 atoms, 512 k-points, 132 bands, k·p interpolation between the k-points): 2.2 min on 4 vCPUs (Intel Xeon)."]}}